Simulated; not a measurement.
{"formula": "Mg7Si4O14(OH)2", "space_group": "C2", "property": "relaxed structure and ground state", "method": {"name": "LAK", "program": "VASP 6.6.1", "in_general": "The crystal is relaxed with density functional theory in VASP, a plane-wave PAW code, using LAK, a meta-GGA functional, with spin. DFT starts from a learned potential's guess (PET-MAD or PET-OMat) where that lies near the starting structure, and from the starting structure too where the guess goes far. A few collinear magnetic orders are tried wherever a moment survives, and the relaxation keeps the starting symmetry unless such an order lowers it. All this is at 0 K, for perfectly ordered crystals, without zero-point energy, spin–orbit coupling, a Hubbard U or long-range dispersion forces. VASP gives the energies, forces and stresses, and our own optimiser moves the atoms and the cell, with the stress corrected for the finite cutoff.", "caveats": ["Real hydrous wadsleyite has its Mg vacancies mostly on one site, at random, with H on the O beside them. This is an ordered model of it."]}, "structure": {"cell": {"a": 10.196, "b": 11.607, "c": 5.669, "beta": 126.31}, "sites": [["Mg", "2a", 0, 0, 0], ["Mg", "2a", 0, 0.2696, 0], ["Mg", "2b", 0, -0.0075, 0.5], ["Mg", "4c", 0.2205, 0.635, 0.9793], ["Mg", "4c", 0.2275, 0.379, -0.0504], ["H", "4c", 0.0642, 0.1693, 0.4077], ["Si", "4c", 0.1372, 0.506, 0.3827], ["Si", "4c", 0.1342, 0.7618, 0.3887], ["O", "4c", 0.0108, 0.4013, 0.2513], ["O", "4c", 0.0051, 0.8697, 0.2546], ["O", "4c", 0.0197, 0.1288, 0.7704], ["O", "4c", 0.035, 0.6335, 0.2883], ["O", "4c", 0.2489, 0.5081, 0.26], ["O", "4c", 0.251, 0.5094, 0.7434], ["O", "4c", 0.2399, 0.7553, 0.2614], ["O", "4c", 0.2479, 0.7604, 0.7489]], "relaxed_in": "LAK", "starting_structure": "a guess, made by putting two H in place of one Mg in eight in wadsleyite from the Crystallography Open Database", "before_relaxation": {"space_group": "C2", "cell": {"a": 10.033, "b": 11.438, "c": 5.7, "beta": 124.62}, "sites": [["Mg", "2a", 0, 0, 0], ["Mg", "2a", 0, 0.245, 0], ["Mg", "2b", 0, 0, 0.5], ["Mg", "4c", 0.2203, 0.6225, 0.9703], ["Mg", "4c", 0.25, 0.3725, 0], ["H", "4c", 0.0591, 0.1629, 0.3849], ["Si", "4c", 0.1331, 0.4923, 0.3831], ["Si", "4c", 0.1331, 0.7527, 0.3831], ["O", "4c", 0.0054, 0.3827, 0.2554], ["O", "4c", 0.0054, 0.8623, 0.2554], ["O", "4c", 0.0331, 0.1225, 0.7831], ["O", "4c", 0.0331, 0.6225, 0.2831], ["O", "4c", 0.2425, 0.4951, 0.2538], ["O", "4c", 0.2425, 0.4951, 0.7312], ["O", "4c", 0.2425, 0.7499, 0.2538], ["O", "4c", 0.2425, 0.7499, 0.7312]]}}, "values": {"volume_Å3_per_atom": 9.32, "density_g_per_cm3": 3.32, "formation_energy_eV_per_atom": -2.842, "band_gap_eV": 5.57, "least_direct_gap_eV": 5.57, "magnetic_order": "none"}, "notes_on_the_results": {"notes": ["Relaxed Mg₇Si₄O₁₄(OH)₂: space group C2, 29 atoms in the primitive cell, 9.32 Å³ per atom, 3.32 g/cm³", "Neighbours: Mg1 and Mg3 have 6 O at 2.01 to 2.13 Å [MgO₆ octahedron, angles 82 to 98°]. Mg2, Mg4 and Mg5 have 6 O at 2.00 to 2.28 Å [MgO₆ octahedron, uneven bonds, angles 79 to 109°]. H has 1 O at 0.97 Å, and faces 1 O at 2.02 Å (O–H···O 169°). Si1 and Si2 have 4 O at 1.60 to 1.70 Å [SiO₄ tetrahedron, angles 103 to 113°]. O1 and O7 have 1 Si at 1.60 to 1.62 Å and 2 Mg at 2.00 to 2.05 Å. O2, O5, O6 and O8 have 1 Si at 1.64 to 1.65 Å and 3 Mg at 2.01 to 2.28 Å. O3 has 1 H at 0.97 Å and 4 Mg at 2.07 to 2.17 Å. O4 has 2 Si at 1.70 Å (122° apart) and 1 Mg at 2.10 Å. The shortest Mg–Mg distance is 2.80 Å, Si–Si 2.97 Å and Mg–Si 3.14 Å.", "DFT ends in this structure both from the starting structure and from a learned potential's guess.", "Formation energy: −2.842 eV per atom, from hcp Mg (space group P6_3/mmc), H₂ molecules, Si (space group Fd-3m) and O₂ molecules.", "Magnetism: no moments survive from a start with parallel spins.", "Band gap (LAK): 5.57 eV, direct, at Γ."]}, "run_times": {"this_calculation": ["The learned potential PET-MAD, first guess at the structure, which DFT may not use (29 atoms): 25 s on 4 vCPUs (AMD EPYC).", "VASP, LAK single point, 2 runs (29 atoms, 24 k-points, spin-polarised, light settings): 4.5 min each on 4 vCPUs (AMD EPYC).", "VASP, LAK single point (29 atoms, 90 k-points): 2.6 min on 16 vCPUs (AMD EPYC).", "The learned potential PET-OMat, finite-difference Hessian to precondition DFT's relaxation, 2 runs (29 atoms): 23 to 26 s each on 4 vCPUs (AMD EPYC).", "VASP, LAK relaxation, 2 runs (29 atoms): 5.5 min (24 k-points, 3 steps) and 8.7 min (12 k-points, 7 steps) on 16 vCPUs (AMD EPYC).", "VASP, LAK single point with band energies (29 atoms, 36 k-points, bands at 87 k-points): 8.6 min on 16 vCPUs (AMD EPYC).", "Together these used 7.5 vCPU-hours."]}}